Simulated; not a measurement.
{"formula": "HfO2", "space_group": "Pca2_1", "property": "point defect", "of": {"defect": "interstitial Co"}, "method": {"name": "r²SCAN supercell at one k-point, searched from several starting structures in PBEsol, corrected for its size, and set against HSE06's band edges, with the energies of the states that are stable or nearly so from a larger supercell of 192 atoms", "program": "VASP 6.6.1, with our DFT code for the band edges and the permittivity, and pydefect 0.10.1 for the correction", "known_error": "Twenty-nine levels of Ti to Cu, nearly all in tetrahedral semiconductors, were 0.2 eV from measured ones on average, but both in gaps of over 3.5 eV were 0.8 too high; formation energies were 0.5 eV off for Schottky and Frenkel pairs, nearly all in halides, and a like calculation of neutral oxygen vacancies was 0.8 eV off; those tests had no larger supercell."}, "notes": ["Charges from +4 to −1 were calculated, in a supercell of 96 atoms whose images lie 10.5 Å apart. There, at one mean-value k-point, away from Γ, VASP relaxed 43 defect structures with PBEsol, and then, with r²SCAN, the best at each charge that the defect held. A relaxation stops, often at its first step in the second functional, once it is predicted to gain under 4 meV more in the first or 8 meV in the second, and that gain is counted. One that runs out of steps may have up to 50 meV left. The size correction (after Kumagai and Oba) uses a static permittivity of 19 to 24 by axis.", "The remaining notes are on the crystal's structure and ground state.", "The gap in r²SCAN is typically 20 to 30% too narrow, by our tests."], "caution": "Some of these results are doubtful; see the notes after them.", "values": {"host_band_gap_eV": 6.08, "stable_charges": null, "transition_levels": [{"charges": "+3/+2", "above_valence_band_eV": 1.96, "below_conduction_band_eV": 4.12}, {"charges": "+2/+1", "above_valence_band_eV": 2.58, "below_conduction_band_eV": 3.5}, {"charges": "+1/0", "above_valence_band_eV": 3.99, "below_conduction_band_eV": 2.1}, {"charges": "0/-1", "above_valence_band_eV": 4.92, "below_conduction_band_eV": 1.17}], "formation_energy_with_fermi_level_at_valence_band_top_eV": {"+3": -4.37, "+2": -2.41, "+1": 0.17, "0": 4.16, "-1": 9.08}, "formation_energy_with_fermi_level_in_mid_gap_eV": 3.21, "growth_for_these_energies": {"favours_the_defect": "most", "chemical_potentials_from_elements_at_0_K_eV": {"Co": 0.0}, "in_equilibrium_with": ["elemental Co"]}, "unpaired_electrons": {"+3": 0, "+2": null, "+1": 2, "0": 1, "-1": 0}, "capture_of_a_carrier": {"charge_before": 2, "captures": "electron", "zero_phonon_line_eV": 3.5, "relaxation_energy_eV": null, "mean_phonon_energy_meV": null, "huang_rhys_factor": null, "classical_barrier_to_nonradiative_capture_eV": null, "emission_peak_if_radiative_eV": null, "emission_width_at_300_K_eV": null}}, "structure": {"cell": {"a": 5.247, "b": 5.031, "c": 5.06}, "sites": [["Hf", "4a", 0.0325, 0.233, 0], ["O", "4a", 0.133, 0.43, 0.3602], ["O", "4a", 0.2321, 0.9611, 0.7499]], "relaxed_in": "r²SCAN", "starting_structure": "a calculated one from the Materials Project"}, "ground_state": {"method": "r²SCAN", "program": "our DFT code", "energy_above_hull_meV_per_atom": 20, "magnetic_order": "none"}, "notes_on_the_results": {"notes": ["Aligned by the mean electrostatic potential, HSE06's valence-band top lies 0.71 eV below r²SCAN's, and its conduction-band bottom 0.47 eV above r²SCAN's, whose gap is 4.90 eV with the supercell's settings. These values leave out spin–orbit coupling, which narrows the ground state's gap by 0.05 eV. Unless it is said below, a deep level stays put while those edges move, so its depth changes by that edge's shift.", "With r²SCAN, VASP also relaxed the states that are stable or nearly so in a larger supercell, of 192 atoms whose images lie 14.3 Å apart, and corrected them likewise. That changed their energies by +0.34 eV at +3, +0.06 eV at +2, 0.00 eV at +1, −0.01 eV at 0 and −0.01 eV at −1. The results include those changes, while the structures, the relaxation that follows a capture and the energy of any state that wasn't run there are the first cell's. Counting from the valence-band top, the first cell alone gave (+4/+3) at 0.47 eV; (+3/+2) at 2.24 eV; (+2/+1) at 2.64 eV; (+1/0) at 3.99 eV; (0/−1) at 4.92 eV. Not all of that is settled. A still larger cell might move (+3/+2) by up to as much again, either way.", "Not every state passed its checks in the larger supercell: at a charge of +4, not every run there finished and came to rest. So that cell gives no settled energy at a charge of +4. Any figure for that charge is only rough, and takes its change from the nearest states that passed, as +0.34 eV at +4. That leaves the list of stable charges and the level (+4/+3) unsettled.", "The structure changes from the first supercell to the larger, by about 0.3 Å at a charge of +3. So the energy at such a charge is that of the new form, while any structure that is described for it is the first cell's, which a larger crystal may not have.", "At so high a charge as +3, a cell of twice the volume isn't known to be more accurate than the first, so what rests on its change there is less sure.", "At a charge of +3, it has 6 O at 1.85 to 1.94 Å, and one O atom has moved 0.8 Å towards it. At a charge of +2, with one unpaired electron and 81% of the atoms' spin on one Co, it has 5 O at 1.86 to 2.07 Å. At a charge of +4, with one unpaired electron and 60% of the atoms' spin on one Co, it has 6 O at 1.83 to 1.94 Å, and one O atom has moved 0.8 Å towards it. At a charge of +1, with two unpaired electrons and 84% of the atoms' spin on one Co, it has 5 O at 1.93 to 2.08 Å. At a charge of 0, with one unpaired electron and 73% of the atoms' spin on one Co, it has 5 O at 1.92 to 2.11 Å.", "At a charge of +2 the defect can capture an electron from the conduction-band bottom, which frees 3.50 eV. The energy that the atoms then give to phonons is too sensitive to the small forces that were left on the initial structure, so it isn't given, and nor is what follows from it. Any error in HSE06's gap passes into these energies. Transitions within Co's own d or f shells weren't calculated. The electron is taken from its band's edge, though by this method it first traps itself in this crystal, by 0.36 eV, which would lower the zero-phonon line by as much.", "At a charge of +3 at least one starting structure didn't settle, or rearranged the whole cell, and is left out. Where Co has a partly filled d or f shell, its levels are less sure, since r²SCAN misplaces such a shell. The spin isn't settled, since in the first supercell, with three unpaired electrons the charge of +2 lies only about 0.10 eV higher than with one.", "At a charge of +4, but for the move of the valence-band top to HSE06's, holes are bound hardly more deeply than in the perfect crystal, if at all, and may lie on the host. So that charge isn't counted. Whether a charge more positive than +3 is stable isn't known, since that turns on an energy that this method can't give.", "These numbers aren't settled, and are only for information. The charges that came out stable are +4, +3, +2, +1, 0 and −1. With the Fermi level at the valence-band top, the formation energy came out at −4.84 eV at a charge of +4. Counted from the valence-band top, the runs put the level (+4/+3) at 0.47 eV.", "With the Fermi level less than 1.46 eV above the valence-band top its energy is below zero, so it would form until it had pushed the Fermi level back.", "Its structure at a charge of −1 isn't described here, and may differ by bonds that are broken or made. Only its likeliest places were calculated, so a lower one may have been missed. Only the nearest neighbours are listed, so longer bonds may be left out. HSE06 often makes so wide a gap too narrow, by a few tenths of an eV or, in the widest, by over 2 eV, so levels may lie further from one edge or both than is given, and one just inside the true gap may be missed. The edges' error also passes into the formation energies of charged states, and of those with a shallow or localised carrier.", "The remaining notes are on the crystal's structure and ground state.", "The crystal lies 20 meV per atom above another structure of this formula, a measured one (COD 1528988) in space group P2_1/c."]}, "run_times": {"this_property": ["Our DFT code, r²SCAN single point (12 atoms, 96 k-points): 13 s on 4 vCPUs (AMD EPYC).", "Our DFT code, HSE06 single point with band energies (12 atoms, 36 k-points, bands at 10 k-points): 60 s on 16 vCPUs (AMD EPYC).", "Our DFT code, r²SCAN single point with band energies (12 atoms, 128 k-points, bands at 4 k-points): 17 s on 4 vCPUs (AMD EPYC).", "Our DFT code, r²SCAN DFPT Γ-point phonons, permittivity and Born charges with their ground state (12 atoms, 96 k-points, further k-points of its own for the field's response): 32 s on 16 vCPUs (AMD EPYC).", "pydefect, finite-size charge corrections, 54 runs: 2 to 3 s each on 4 vCPUs (AMD EPYC), summing to 2.1 min.", "Its runs, timed or not, include those on the perfect crystal, and any on an element, but not those behind its hull of competing phases."]}}